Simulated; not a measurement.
{"formula": "TaVW6", "space_group": "P4/mmm", "property": "optical response and colour of a metal", "method": {"name": "r²SCAN", "program": "dft", "known_error": "In our tests on 21 metals, its reflectance near 633 nm missed the measured one by 4 percentage points in the median, but by 19 to 28 in copper, TiN and AuAl₂, and in an earlier test by 38 in VN."}, "notes": ["The spectrum is that of independent particles, without local fields or spin–orbit coupling. The free electrons' damping isn't calculated, but taken as 0.1 eV. The transitions between bands are smeared by 0.1 eV, and their lifetimes, which would smooth peaks and dips, are left out.", "A reflectance is a flat surface's at normal incidence, and the colour is that of its mirror reflection in daylight. They and ε are means over polarisations. The film is free-standing and has that mean ε, and the sunlight is AM1.5G. The sphere is far smaller than the wavelength, and a value for a range is a mean over photon energy.", "The lowest plasmon is taken as the first energy at which ε₁ rises through zero with an ε₂ under 2, or under 5 if that zero is sharp. The strongest peak of energy loss can lie far higher. Over 8 eV ε₁ often grazes zero, so the plasmon can be many eV wide, and another zero could have counted. Its energy hasn't been tested against measurement."], "values": {"unscreened_plasma_energy_of_free_electrons_eV": 6.82, "polarisation_of_plasmon_and_onset": "none, as they are those of the mean ε", "lowest_plasmon_eV": 15.71, "interband_onset_eV": null, "reflectance_percent": {"450 nm": 53, "550 nm": 54, "633 nm": 58, "650 nm": 59}, "permittivity_at_633_nm": {"ε1": -1.7, "ε2": 24}, "interband_ε2": {"0.5 eV": 32, "0.75 eV": 31, "1 eV": 31, "1.25 eV": 32, "1.5 eV": 30, "2 eV": 23, "3 eV": 20, "5 eV": 20}, "plasmonic_quality_−ε1/ε2_at_633_nm": 0.07, "colour_CIELAB": {"L*": 79, "a*": 2, "b*": 2, "C*": 3}, "sunlight_absorbed_by_an_opaque_piece_percent": 37, "daylight_through_a_10_nm_film_percent": 20, "width_of_hyperbolic_range_eV": 0.0, "absorption_of_a_small_sphere_in_water_um2_per_um3": {"400 to 700 nm": 12, "700 to 1350 nm": 4.4}, "mean_interband_ε2_from_800_to_2500_nm": 31}, "structure": {"cell": {"a": 4.467, "c": 6.325}, "sites": [["Ta", "1a", 0, 0, 0], ["V", "1d", 0.5, 0.5, 0.5], ["W", "1b", 0, 0, 0.5], ["W", "1c", 0.5, 0.5, 0], ["W", "4i", 0, 0.5, 0.2548]], "relaxed_in": "r²SCAN", "starting_structure": "a calculated one from the Open Quantum Materials Database"}, "ground_state": {"method": "r²SCAN", "program": "dft", "energy_above_hull_meV_per_atom": 14, "magnetic_order": "none"}, "notes_on_the_results": {"notes": ["The free electrons' plasma energy is 6.82 eV (6.8 across c and 6.9 along c). The mean ε₁ first rises through zero at 2.11 eV, but with an ε₂ of 22 that is too damped to count as a plasmon. The lowest zero that is sharp, or has little loss, is the plasmon at 15.71 eV.", "Up to 8 eV, the mean ε₂ of the transitions between bands has a local peak of 22 at 5.4 eV. It is already over 1 at 0.3 eV, the lowest energy that is looked at, so no onset is given. A clear window, in which it stays under 1 just above the plasmon, is looked for only where the plasmon lies under 5 eV.", "The absorption of a small sphere of it in water has no strong, clear peak between 0.5 and 5 eV, but rises to 26 μm² per μm³ by 5 eV. The sphere's plasmon needs ε₁ near −3.5 and a small ε₂.", "From 5.01 eV to 5.09 eV, ε₁ is negative for one polarisation and positive for another. But to count as hyperbolic it has to be larger in size than ε₂ in both, and no such range is 0.05 eV wide. Within that stretch it comes nearest at 5.04 eV, where ε is 0.17 + 20i across c and −0.23 + 20i along c."]}, "run_times": {"this_property": ["r²SCAN single point with independent-particle optics (8 atoms, 490 k-points, 245-point k-mesh for the optics, 135 bands, k·p interpolation between the k-points): 81 s on 4 vCPUs (AMD EPYC)."]}}